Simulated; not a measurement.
{"material": "ZrO2 with Ba on 6.25% of the cation sites and Nb on 12.5% of the cation sites, stress-free", "series": ["Fluorite oxides with 2 Ba on cation sites and 4 Nb on cation sites, in a cell of 32 formula units, stress-free: the host changes", "ZrO2 with 2 X on cation sites and 4 Nb on cation sites, in a cell of 32 formula units, stress-free: the element X changes", "ZrO2 with n Ba on cation sites and 2n Nb on cation sites, in a cell of 32 formula units, stress-free: the number n changes"], "method": "Plane-wave PAW DFT in our DFT code, with static nuclei, in a neutral periodic cell of 32 formula units, Zr26Nb4Ba2O64. Structures were searched with the learned potential PET-MAD, which also proposed the steps, and relaxed on r²SCAN+rVV10's forces at the k-point (¼, ¼, ¼). Values in r²SCAN, PBEsol and LDA are each relaxed again in that functional, on its own lattice, and HSE06's are single points on the r²SCAN+rVV10 structures. Energies, gaps and charges are taken on four k-points that include Γ, after a search for lower electronic states, which also tries spin in the main method, and in the others if the gap is narrow. A gap is between the last filled and the first empty level there, a defect's included. The smooth cutoff is centred at 570 eV, or 510 eV in HSE06. The cell's edges are free and its angles held, but for the monoclinic phase's own. The polar phase's long axis is a, its polar and spacer layers alternate along b, and its polar axis is c. Space groups are those of the pure oxides. Each phase was tested for a plateau by relaxing its atoms further, towards 0.001 eV/Å, and then its cell if they moved, and any fall of over 0.5 meV per formula unit was kept. The cations are in one fixed quasi-random arrangement. Coordinations are Hoppe's effective ones, with their weighted bond lengths. The search for the tetragonal phase leans against forms in which Hf and Zr lose their eighth bond, and of two searches for a sevenfold phase, one that keeps it whole is preferred to one that half collapses. Two cells' levels are lined up by the mean electrostatic potential at their O atoms. There is no vibrational, surface or interface energy.", "known_errors": ["The checks against measurements give mean differences, for r²SCAN+rVV10 unless another method is named. Our marks were set beforehand. A value's is in brackets, and changes between compositions or stresses have to be within 50% of their size, with 80% going the right way.", "The polar phase's lattice constants, against measured ones of HfO2 with Ce, Y or Zr and of ZrO2: 0.6% off on 16 values (mark 1%). This met our marks.", "The HSE06 gap, against a film of Hf0.5Zr0.5O2: 6% too high on 1 value (mark 10%). This met our marks.", "The tetragonal phase's energy over the monoclinic's at 0 K, against the heats of that change in hot HfO2 and ZrO2: 28% too high on 2 values (mark 30%); the change is 98% off. This missed our marks.", "Whether the dopants with which one lab found a high remanent polarisation (Y, La, Sr, Ba, Nd, Sm and Er) favour polar over monoclinic HfO2, at 6.25%, more than those with a low one (Al, Ga, In, Mg, Co and Ni): 42 of 42 pairs go the right way. This met our marks. The order within either group wasn't tested.", "Which way HfO2's phases move with more Y, Sr, Ba, Mg or Ce, against experiment: 5 of 6 go the right way. This met our marks. The wrong one is Mg's.", "Other dopants weren't checked, nor the effects of vacancies or strain.", "VASP's r²SCAN+rVV10 differs by 6% on 23 energies (of 36 meV per formula unit on average).", "In undoped crystals, on 33 energies (of 47 meV per formula unit on average), the differences from the RPA are 6% for r²SCAN+rVV10, 33% for r²SCAN, 13% for PBEsol, 35% for LDA and 50% for HSE06.", "A doped cell's stress-free phases are searched twice, the second time harder. So a lower form may remain.", "Another quasi-random arrangement of the dopants changed 84 energies between phases by 24% on average, and 28 meV per formula unit at most."], "doubts": ["Some of these results are doubtful; see the notes after them."], "lowest_of_these": {"r²SCAN+rVV10": "monoclinic", "r²SCAN": "monoclinic", "PBEsol": "monoclinic", "HSE06": "monoclinic"}, "r²SCAN+rVV10_over_the_polar_phase_in_two_other_quasi_random_arrangements_searched_once_meV_per_formula_unit": [{"monoclinic": -18.4, "antipolar": -12.5, "tetragonal": 1.2}, {"antipolar": -10.6, "tetragonal": -13.0}], "phases": {"polar orthorhombic (Pca2₁)": {"search": "PET-MAD relaxed 51 starts, of which 51 kept this phase, and r²SCAN+rVV10 refined 2.", "r²SCAN+rVV10": {"a_b_c_A": [5.306, 5.097, 5.104], "volume_per_cation_site_A3": 34.51, "by_element": {"Nb": {"coordination": 6.3, "bond_A": 2.04, "bader_charge_e": 2.87}, "Zr": {"coordination": 6.6, "bond_A": 2.145, "bader_charge_e": 2.68}, "Ba": {"bond_A": 2.517, "bader_charge_e": 1.53}, "O": {"coordination": 3.1, "bond_A": 2.129, "bader_charge_e": -1.32}}, "mean_anion_shifts_from_fluorite_A": {"tetragonal_along_a": 0.374, "polar_along_c": 0.302, "antipolar_along_c": 0.303}, "rms_shift_from_the_pure_phase_A": 0.19}, "r²SCAN": {"a_b_c_A": [5.329, 5.112, 5.122]}, "PBEsol": {"a_b_c_A": [5.291, 5.089, 5.093]}, "gap_eV": {"r²SCAN+rVV10": 2.95, "r²SCAN": 3.01, "PBEsol": 2.59, "HSE06": 3.98}}, "monoclinic (P2₁/c)": {"search": "PET-MAD relaxed 67 starts, of which 67 kept this phase, and r²SCAN+rVV10 refined 8.", "r²SCAN+rVV10": {"a_b_c_A": [5.307, 5.174, 5.244], "angles_deg": [90.0, 90.0, 98.4], "volume_per_cation_site_A3": 35.61, "by_element": {"Nb": {"coordination": 6.2, "bond_A": 2.031, "bader_charge_e": 2.85}, "Zr": {"coordination": 6.6, "bond_A": 2.142, "bader_charge_e": 2.68}, "Ba": {"bond_A": 2.499, "bader_charge_e": 1.54}, "O": {"coordination": 3.2, "bond_A": 2.127, "bader_charge_e": -1.31}}}, "r²SCAN": {"a_b_c_A": [5.361, 5.206, 5.235], "angles_deg": [90.0, 90.0, 98.5]}, "PBEsol": {"a_b_c_A": [5.305, 5.171, 5.23], "angles_deg": [90.0, 90.0, 98.9]}, "gap_eV": {"r²SCAN+rVV10": 3.12, "r²SCAN": 3.11, "PBEsol": 2.73, "HSE06": 4.2}, "last_filled_and_first_empty_levels'_shifts_from_the_polar_phase_eV": {"HSE06": [-0.18, 0.04]}}, "antipolar orthorhombic (Pbca)": {"search": "PET-MAD relaxed 51 starts, of which 51 kept this phase, and r²SCAN+rVV10 refined 2.", "r²SCAN+rVV10": {"a_b_c_A": [5.291, 5.06, 5.116], "volume_per_cation_site_A3": 34.24, "by_element": {"Nb": {"coordination": 6.2, "bond_A": 2.035, "bader_charge_e": 2.86}, "Zr": {"coordination": 6.7, "bond_A": 2.151, "bader_charge_e": 2.68}, "Ba": {"coordination": 7.0, "bond_A": 2.52, "bader_charge_e": 1.54}, "O": {"coordination": 3.2, "bond_A": 2.132, "bader_charge_e": -1.32}}}, "r²SCAN": {"a_b_c_A": [5.301, 5.074, 5.133]}, "PBEsol": {"a_b_c_A": [5.277, 5.051, 5.103]}, "gap_eV": {"r²SCAN+rVV10": 2.83, "r²SCAN": 2.84, "PBEsol": 2.46, "HSE06": 3.88}, "last_filled_and_first_empty_levels'_shifts_from_the_polar_phase_eV": {"HSE06": [0.03, -0.07]}}, "tetragonal (P4₂/nmc)": {"search": "PET-MAD relaxed 99 starts, of which 99 kept this phase, and r²SCAN+rVV10 refined 12.", "r²SCAN+rVV10": {"a_b_c_A": [5.331, 5.133, 5.143], "volume_per_cation_site_A3": 35.18, "by_element": {"Nb": {"coordination": 5.2, "bond_A": 1.963, "bader_charge_e": 2.85}, "Zr": {"coordination": 6.3, "bond_A": 2.141, "bader_charge_e": 2.69}, "Ba": {"coordination": 7.8, "bond_A": 2.554, "bader_charge_e": 1.56}, "O": {"coordination": 2.9, "bond_A": 2.113, "bader_charge_e": -1.32}}, "rms_shift_from_the_pure_phase_A": 0.34, "share_of_Hf_and_Zr_with_eight_bonds_of_those_that_vacancies_allow": 0.35}, "r²SCAN": {"a_b_c_A": [5.371, 5.144, 5.162]}, "PBEsol": {"a_b_c_A": [5.308, 5.127, 5.132]}, "gap_eV": {"r²SCAN+rVV10": 3.35, "r²SCAN": 3.44, "PBEsol": 2.97, "HSE06": 4.41}, "last_filled_and_first_empty_levels'_shifts_from_the_polar_phase_eV": {"HSE06": [-0.3, 0.14]}}, "non-polar orthorhombic (Pbcn)": {"search": "PET-MAD relaxed 51 starts, of which 51 kept this phase, and r²SCAN+rVV10 refined 5.", "r²SCAN+rVV10": {"a_b_c_A": [5.612, 5.023, 5.212], "volume_per_cation_site_A3": 36.74, "by_element": {"Nb": {"coordination": 5.4, "bond_A": 1.981, "bader_charge_e": 2.88}, "Zr": {"coordination": 5.8, "bond_A": 2.103, "bader_charge_e": 2.69}, "Ba": {"coordination": 7.4, "bond_A": 2.58, "bader_charge_e": 1.57}, "O": {"coordination": 2.7, "bond_A": 2.083, "bader_charge_e": -1.32}}}, "r²SCAN": {"a_b_c_A": [5.697, 5.005, 5.252]}, "PBEsol": {"a_b_c_A": [5.623, 5.006, 5.206]}, "gap_eV": {"r²SCAN+rVV10": 3.57, "r²SCAN": 3.55, "PBEsol": 3.16, "HSE06": 4.63}, "last_filled_and_first_empty_levels'_shifts_from_the_polar_phase_eV": {"HSE06": [-0.53, 0.12]}}}, "r²SCAN+rVV10_structure_of_the_polar_phase": {"cell_A": [[10.612, 0.0, 0.0], [0.0, 10.195, 0.0], [0.0, 0.0, 10.207]], "fractional_positions": {"Nb": "0.0113 0.0098 0.0033; 0.5199 0.5119 0.5024; 0.4769 0.7443 0.7508; 0.7312 0.5185 0.2398", "Zr": "0.0155 0.0048 0.4988; 0.9864 0.2384 0.2528; 0.9793 0.2419 0.7503; 0.0111 0.5065 0.9979; 0.0152 0.5054 0.5024; 0.9860 0.7378 0.2478; 0.9881 0.7386 0.7466; 0.2380 0.0164 0.2489; 0.2334 0.0072 0.7542; 0.2603 0.2336 0.0041; 0.2645 0.2362 0.5097; 0.2300 0.5052 0.7556; 0.2586 0.7451 0.0076; 0.2630 0.7431 0.4990; 0.5167 0.0073 0.9979; 0.5123 0.0097 0.4993; 0.4814 0.2431 0.7539; 0.5149 0.5201 0.9940; 0.4875 0.7484 0.2558; 0.7382 0.0004 0.2534; 0.7348 0.0066 0.7489; 0.7620 0.2410 0.9951; 0.7648 0.2373 0.4983; 0.7338 0.5076 0.7490; 0.7684 0.7483 0.9956; 0.7665 0.7390 0.4981", "Ba": "0.2504 0.4946 0.2454; 0.4998 0.2519 0.2433", "O": "0.1209 0.1270 0.1157; 0.1148 0.1427 0.3765; 0.1324 0.1419 0.6305; 0.1036 0.1339 0.8778; 0.0354 0.4013 0.1684; 0.1730 0.4007 0.4679; 0.0554 0.4142 0.6969; 0.1803 0.4099 0.9401; 0.1136 0.6566 0.1140; 0.1069 0.6485 0.3849; 0.1368 0.6414 0.6282; 0.1132 0.6437 0.8730; 0.0590 0.9117 0.1722; 0.1787 0.9077 0.4319; 0.0675 0.9062 0.6788; 0.1810 0.9146 0.9345; 0.3724 0.0675 0.1092; 0.3632 0.0989 0.3887; 0.3852 0.1039 0.6316; 0.3656 0.1091 0.8718; 0.2748 0.2726 0.1896; 0.4258 0.3602 0.4699; 0.3096 0.3325 0.7026; 0.4335 0.3432 0.9514; 0.4020 0.6385 0.1100; 0.3901 0.6114 0.3993; 0.3929 0.6088 0.6365; 0.3595 0.6103 0.8752; 0.3045 0.8323 0.1966; 0.4287 0.8451 0.4332; 0.3154 0.8366 0.6830; 0.4305 0.8421 0.9128; 0.6547 0.1183 0.1124; 0.6329 0.1276 0.3893; 0.6304 0.1388 0.6315; 0.6147 0.1483 0.8758; 0.5630 0.4654 0.1854; 0.6715 0.4105 0.4291; 0.5627 0.4153 0.6821; 0.6813 0.4156 0.9296; 0.6481 0.6611 0.1222; 0.6221 0.6387 0.3732; 0.6319 0.6406 0.6209; 0.6076 0.6524 0.8649; 0.5652 0.9079 0.1784; 0.6752 0.8944 0.4247; 0.5619 0.8937 0.6814; 0.6830 0.9072 0.9217; 0.8902 0.1124 0.1191; 0.8698 0.1022 0.3726; 0.8816 0.1063 0.6238; 0.8637 0.1003 0.8763; 0.7872 0.3469 0.1869; 0.9261 0.3390 0.4301; 0.8096 0.3386 0.6799; 0.9245 0.3388 0.9261; 0.8738 0.5990 0.1262; 0.8585 0.6020 0.3696; 0.8837 0.6061 0.6244; 0.8629 0.6129 0.8736; 0.8221 0.8420 0.1733; 0.9279 0.8416 0.4272; 0.8164 0.8406 0.6793; 0.9406 0.8495 0.9317"}}, "notes_on_the_results": {"doubts": ["The cell that is listed as tetragonal is so only on average. It has distorted with the cell's own period, and only 35% of the Hf and Zr that could have eight bonds keep them. An undistorted tetragonal phase would lie higher.", "In LDA, the Pbcn phase relaxed to a structure nearer to the tetragonal phase. It ended 0.28 Å rms from the pure tetragonal phase, with 1 atom over 0.7 Å from its sites, and 11% of the way to the antipolar phase."]}, "run_times": ["one phase's search with PET-MAD, and its r²SCAN+rVV10 relaxations in our DFT code, 20 runs (96 atoms): 131 to 904 s each on 8 vCPUs (AMD EPYC 9755, Intel Xeon).", "tighter r²SCAN+rVV10 relaxations of the phases in our DFT code, 12 runs (96 atoms): 48 to 72 s each on 8 vCPUs (AMD EPYC 9755, Intel Xeon 6975P-C).", "r²SCAN+rVV10 single points in our DFT code, with a search for lower electronic states and Bader charges (96 atoms): 1,744 s on 8 vCPUs (AMD EPYC 9755).", "the phases, bands and saddle relaxed again in r²SCAN, in our DFT code, with steps from PET-MAD (96 atoms): 1,857 s on 8 vCPUs (AMD EPYC 9755).", "tighter r²SCAN relaxations of the phases in our DFT code (96 atoms): 298 s on 8 vCPUs (AMD EPYC 9755).", "r²SCAN single points in our DFT code, with a search for lower electronic states (96 atoms): 704 s on 8 vCPUs (AMD EPYC 9755).", "the phases, bands and saddle relaxed again in PBEsol, in our DFT code, with steps from PET-MAD (96 atoms): 1,504 s on 8 vCPUs (AMD EPYC 9755).", "tighter PBEsol relaxations of the phases in our DFT code (96 atoms): 303 s on 8 vCPUs (AMD EPYC 9755).", "PBEsol single points in our DFT code, with a search for lower electronic states (96 atoms): 218 s on 8 vCPUs (AMD EPYC 9755).", "the phases, bands and saddle relaxed again in LDA, in our DFT code, with steps from PET-MAD (96 atoms): 1,775 s on 8 vCPUs (Intel Xeon 6975P-C).", "tighter LDA relaxations of the phases in our DFT code (96 atoms): 157 s on 8 vCPUs (Intel Xeon 6975P-C).", "LDA single points in our DFT code, with a search for lower electronic states (96 atoms): 149 s on 8 vCPUs (AMD EPYC 9755).", "HSE06 single points in our DFT code, with a search for lower electronic states (96 atoms): 64 s on one H100.", "r²SCAN+rVV10 single points in our DFT code, with a search for lower electronic states, 2 runs (96 atoms): 144 to 211 s each on 8 vCPUs (AMD EPYC 9755, Intel Xeon 6975P-C)."]}